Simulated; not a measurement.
{"formula": "Ru2B3", "space_group": "P6_3/mmc", "property": "core-level shift in X-ray photoemission", "of": {"line": "Ru 3d", "reference": "ruthenium, in space group 194"}, "method": {"name": "r²SCAN without spin–orbit coupling, with a core electron lifted to the Fermi level on one atom in a supercell of 90 atoms, and the valence electrons relaxed (ΔSCF). Our own script subtracts the reference crystal's result", "program": "VASP 6.6.1", "known_error": "In our tests on 43 lines of metals it missed the measured shifts by 0.3 eV on average, and Pd's and Pt's in intermetallics were about 0.6 too high."}, "notes": ["A positive shift is a higher binding energy than the reference's. The initial-state part is from the level's depth in the ground state, and the screening part is positive where the hole is screened less well than in the reference. Satellites, vibrations and surfaces are left out.", "The level's depth is from the crystal's own cell, and the screening part from two runs of the supercell with the same settings, with the hole and without. There the hole's atom is a species of its own, and the others may have softer PAW files.", "The reference was calculated at its measured structure."], "structure": {"cell": {"a": 2.91, "c": 12.758}, "sites": [["Ru", "4f", "1/3", "2/3", 0.6399], ["B", "2c", "1/3", "2/3", 0.25], ["B", "4f", "1/3", "2/3", 0.0309]], "relaxed_in": "r²SCAN", "starting_structure": "a measured one from the Crystallography Open Database"}, "values": {"binding_energy_from_the_fermi_level_eV": 280.62, "binding_energy_shift_eV": 0.62, "initial_state_part_eV": 0.33, "screening_part_eV": 0.28, "counted_from": "the Fermi level", "reference_counted_from": "the Fermi level"}, "ground_state": {"method": "r²SCAN", "program": "our DFT code", "energy_above_hull_meV_per_atom": 0, "magnetic_order": "none"}, "run_times": {"this_property": ["VASP, r²SCAN ground state with its core levels, 2 runs: 35 s (2 atoms, 9,216 k-points) and 52 s (10 atoms, 1,156 k-points) on 16 vCPUs (AMD EPYC).", "VASP, r²SCAN ΔSCF core-level binding energy from a ground state and a core-hole run, 2 runs: 7.2 min (36 atoms, 4×4×4 k-mesh) and 20 min (90 atoms, 48 k-points) on 16 vCPUs (AMD EPYC).", "Together these used 7.5 vCPU-hours.", "Its runs, timed or not, include those on its reference."]}}